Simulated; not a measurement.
{"defect": "interstitial H", "place": "6.4 Å into the amorphous SiO₂ from interface 1, orthorhombic HfO₂(100) under amorphous SiO₂", "stack": "orthorhombic HfO₂(100) on amorphous SiO₂", "series": ["interstitial H in a stack of orthorhombic HfO₂(100) on amorphous SiO₂, by its depth at interface 1, orthorhombic HfO₂(100) under amorphous SiO₂", "interstitial H beside site 149 in a stack of orthorhombic Hf₀.₅Zr₀.₅O₂(100) on amorphous SiO₂, and in stacks of the same bonding, by the share of Zr among Hf and Zr"], "model": "The clean cell has 261 atoms and is 11.3 × 11.3 Å in the plane. It repeats 13 Å of orthorhombic HfO₂ and 13 Å of amorphous SiO₂, with no vacuum. The periodic stack has 13 Å of orthorhombic HfO₂(100), at its own lattice, and 13 Å of amorphous SiO₂, with two abrupt interfaces and no hydrogen. The crystal's longest axis is normal to the interfaces, so it is polarised along them, and not across them. The glass was melted and quenched between the crystal's faces, with springs to keep the crystal whole, on the learned potential NEP89, and then annealed on the learned potential PET-MAD, while a restraint kept the layers from polarising along the normal. This one was chosen from 8 that r²SCAN relaxed, by their energies, gaps, built-in fields and odd coordinations. r²SCAN aged it by keeping whichever of 210 local disturbances lowered it, and relaxed its atoms and its period. It is one model of many possible local structures.", "method": "Plane-wave PAW DFT in our DFT code, with waves that fade out about a cutoff of 510 eV and end at 561, the one k-point (¼, ¼, ¼) and 0.01 eV of Gaussian smearing. The meta-GGA r²SCAN and the screened hybrid HSE06 each relaxed all the atoms, at a fixed lattice. The learned potential PET-MAD, which knows no charge, relaxed 70 starts near this site and proposed 29 forms. Rough neutral single points, and then the relaxed states' orbitals, suggested which charges could be stable with the Fermi level between about -0.5 and 7.0 eV on HSE06's scale below. No charge past ±4 was tried, nor past ±2 in a cell that differs from the clean one only by an O atom or an added H. r²SCAN relaxed the likeliest forms, and some that were built by rule, with the charge +1, 0 or −1. In each charge that it held, it also relaxed any new form among the lowest two that another learned potential found from those forms and 32 or more distortions. That search had two rounds, whose starts and forms are counted together, repeats included. The second had more and other distortions, and handed up to twice as many forms to r²SCAN. HSE06 relaxed the lowest of them and further starts, with the charge +1, 0 or −1. Each charge's lowest state was then solved again, in every functional, with a free spin and a search for lower electronic states. A charge counts only if it stays at the defect. Its periodic images are removed by this study's own solution of Komsa and Pasquarello's model, with a Gaussian charge and a fitted dipole between layers of calculated permittivity, lined up at the far atoms. As a check, HSE06 relaxed each state again in a cell of twice the area, without that search. A layer's band edges are calculated apart, in the same functional on a k-mesh, and lined up by the potential at its inner atoms. They are the bulk material's, and lack a thin layer's confinement, though a monolayer's are those of the lone sheet. A crystal's have r²SCAN's shift from spin–orbit coupling, which nothing else has, and a glass's lie in the tails of its bands. No energy has vibrations or temperature.", "known_errors": "Against 10 measured levels of dangling bonds at Si and SiC under SiO₂, HSE06 was 0.58 eV off on average (28% of the gap). That failed our check, as it did no better between like cases than predicting no change. On Si its +1/0 levels were on average 0.31 eV too low (28%), and its 0/−1 levels 0.13 eV too high (12%). On SiC those of a C adatom over a second-layer C, which may not be the measured centre, were 2.01 eV too high (62%). Against 46 measured levels of main-group defects in bulk crystals, placed in the middle of such stacks' channels, HSE06 gave a value for 43, and was 0.13 eV off on average (7% of the gap). That missed our marks, but beat predicting no change between like cases. Against 24 measured levels of transition metals placed likewise, HSE06 was 0.18 eV off on average (13% of the gap). That passed our check. Against 9 measured levels in insulators, which are less surely assigned, HSE06 gave a value for 7, and was 0.54 eV off on average (8% of the insulator's calculated gap), mostly too low. That missed our marks, but beat predicting no change between like cases. Against 36 measured valence offsets at insulators, HSE06 was 0.73 eV off on average (36% of their size), mostly too low. That missed our marks, but beat predicting no change between like cases. HSE06's isotropic hyperfine couplings were a median of 22% from 9 measured ones. That missed our marks, but beat predicting no change between like cases. This stack's HSE06 barrier for holes from orthorhombic HfO₂ into amorphous SiO₂, as a mean over its interfaces, is 0.52 eV (52%) under the median of 2 laboratories' measurements. A 4×4 k-mesh moved r²SCAN's formation energies of seven defects by up to 0.03 eV (about 1%) in a stack on Si that is 12 Å wide, and a Si vacancy's by 0.18 eV (about 5%) in one of 11 Å. The search for forms had one round unless the method says two, and it can miss a lower one, above all in a glass. After one round, a harder search put some charge over 0.1 eV lower in r²SCAN in 18 of 70 random defects, by 0.55 eV on average (19% of those formation energies) and up to 1.3. After two, a third round did so in 8 of 50 others, by 0.47 eV on average (23% of those formation energies) and up to 1.0. A state with fewer than two unpaired electrons had our DFT code's light search for lower electronic states, and its standard one lowered none of 180 such states. In 139 defects, VASP's r²SCAN levels on the same structures differed by 0.02 eV on average (0.8% of the first layer's HSE06 gap).", "notes": ["In HSE06's charge 0 the H is no atom or hydride, but still a proton on an anion, and each electron beyond charge +1 lies on the stack's own atoms beside it.", "The defect may have further levels in its own layer's wider gap, since a charge whose orbital lies in the bands of orthorhombic HfO₂ can't be kept on it here.", "In charge −1 it lies 4.8 Å into the amorphous SiO₂ from interface 2, orthorhombic HfO₂(100) over amorphous SiO₂."], "conventions": "Edges, levels and orbitals count from each functional's own valence edge of orthorhombic HfO₂, where that layer comes nearest to the defect. A formation energy has the Fermi level there, and exchanges atoms with H₂ molecules. Atoms keep their numbers in the clean stack. The near atoms' places count from the defect's centre, with z across the layers. Each is at its periodic image nearest that, so a bond may cross the cell's edge. An IAO charge is an atom's charge in our DFT code's intrinsic atomic orbitals. A distortion includes any shift of whole layers against each other, which so small a cell can exaggerate.", "band_edges_eV": {"HSE06": {"orthorhombic HfO₂": {"valence": 0.0, "conduction": 6.03}, "amorphous SiO₂": {"valence": -0.46, "conduction": 7.01}}, "HISS": {"orthorhombic HfO₂": {"valence": 0.0, "conduction": 6.91}, "amorphous SiO₂": {"valence": -0.49, "conduction": 8.05}}, "TASK": {"orthorhombic HfO₂": {"valence": 0.0, "conduction": 5.81}, "amorphous SiO₂": {"valence": -0.44, "conduction": 8.05}}, "r²SCAN": {"orthorhombic HfO₂": {"valence": 0.0, "conduction": 4.89}, "amorphous SiO₂": {"valence": -0.38, "conduction": 5.98}}, "G₀W₀ from HSE06, in the bulk crystal, on HSE06's scale, with no like correction to the defect's levels": {"known_error": "G₀W₀'s edges aren't shown to be better than the hybrids'. It has no vertex terms or vibrations, its gap of Si is 1.41 eV, or 26% over the 1.12 measured at room temperature, and a start from r²SCAN made seven crystals' gaps 6 to 15% narrower.", "orthorhombic HfO₂": {"valence": -0.82, "conduction": 6.08}}}, "lowest held charges as the Fermi level rises through the gap of orthorhombic HfO₂": {"HSE06": ["+1", "−1"], "HISS": ["+1", "−1"], "TASK": ["+1", "−1"], "r²SCAN": ["+1", "−1"]}, "charge_transition_levels": [{"charges": "+1/0", "eV": {"HSE06": 4.72, "HISS": 5.44, "TASK": 3.71, "r²SCAN": 3.79}, "against orthorhombic HfO₂": {"in the gap": ["HSE06", "HISS", "TASK", "r²SCAN"]}, "in_HSE06": {"both_charges_can_be_the_lowest": false, "note": "The two charges differ in their bonds, so the distortion and any relaxation energy include that rebonding, which may have a barrier.", "from the edges of orthorhombic HfO₂, eV": {"over_valence": 4.72, "under_conduction": 1.31}, "from the edges of amorphous SiO₂, eV": {"over_valence": 5.18, "under_conduction": 2.29}, "at the fixed atoms of charge 0": {"vertical_level_eV": 1.05, "relaxation_energy_eV": 3.67}, "eV in a cell of twice the area": 4.69}}, {"charges": "+1/−1", "eV": {"HSE06": 4.23, "HISS": 4.97, "TASK": 3.51, "r²SCAN": 3.36}, "against orthorhombic HfO₂": {"in the gap": ["HSE06", "HISS", "TASK", "r²SCAN"]}, "in_HSE06": {"both_charges_can_be_the_lowest": true, "mass_weighted_distortion_angstrom_root_u": 9.5, "note": "The two charges differ in their bonds, so the distortion and any relaxation energy include that rebonding, which may have a barrier.", "from the edges of orthorhombic HfO₂, eV": {"over_valence": 4.23, "under_conduction": 1.8}, "from the edges of amorphous SiO₂, eV": {"over_valence": 4.69, "under_conduction": 2.78}, "eV in a cell of twice the area": 4.25}}, {"charges": "0/−1", "eV": {"HSE06": 3.73, "HISS": 4.49, "TASK": 3.31, "r²SCAN": 2.93}, "against orthorhombic HfO₂": {"in the gap": ["HSE06", "HISS", "TASK", "r²SCAN"]}, "in_HSE06": {"both_charges_can_be_the_lowest": false, "mass_weighted_distortion_angstrom_root_u": 11.6, "note": "The two charges differ in their bonds, so the distortion and any relaxation energy include that rebonding, which may have a barrier.", "from the edges of orthorhombic HfO₂, eV": {"over_valence": 3.73, "under_conduction": 2.3}, "from the edges of amorphous SiO₂, eV": {"over_valence": 4.19, "under_conduction": 3.28}, "at the fixed atoms of charge −1": {"vertical_level_eV": 0.8, "relaxation_energy_eV": 2.93}, "eV in a cell of twice the area": 3.81}}], "U = E(q+1) + E(q−1) − 2E(q), in eV, by q": {"0": {"HSE06": -0.99, "HISS": -0.95, "TASK": -0.39, "r²SCAN": -0.86}}, "charge_states": [{"charge": "+1", "formation_energy_eV": {"HSE06": -2.44, "HISS": -3.07, "r²SCAN": -1.59}, "in_HSE06": {"net_spin_moment_mu_B": 0, "atoms": [{"atom": "H262", "bonds_angstrom": {"O149": 1.049}, "iao_charge": 0.4}], "new_bonds_angstrom": {"O149–H262": 1.05}, "largest_move_of_a_host_atom_angstrom": {"within 5 Å": 0.23, "beyond": 0.14}, "included_correction_for_periodic_images_eV": 0.17, "near_atoms_angstrom": {"O149": [-0.39, -0.12, -0.77], "H262": [-0.93, 0.78, -0.75], "Si185": [1.15, 0.49, -1.32], "O224": [1.91, 0.95, -0.02], "Si182": [-1.42, -1.27, -1.57], "O226": [-1.38, 2.05, -1.2], "O209": [1.78, -0.79, -2.02], "O194": [0.78, 1.68, -2.34], "O148": [-2.0, -2.38, -0.62], "O217": [-2.61, 1.7, 1.03], "O211": [-2.57, -0.31, -2.09], "O210": [-0.51, -1.85, -2.72], "Si156": [2.42, 2.05, 1.03], "O146": [1.43, 2.11, 2.31], "Si181": [-0.65, 2.4, -2.65], "Si155": [-2.76, 2.44, -0.38], "Si162": [1.04, -1.66, -3.18]}}, "change of HSE06's formation energy in a cell of twice the area, eV": -0.01, "higher_forms_without_the_electronic_search": {"r²SCAN": [{"eV_higher": 0.17, "net_spin_moment_mu_B": 0, "new_bonds_angstrom": {"O217–H262": 0.98}}, {"eV_higher": 0.49, "net_spin_moment_mu_B": 0, "new_bonds_angstrom": {"O228–H262": 0.97}}, {"eV_higher": 0.53, "net_spin_moment_mu_B": 0, "new_bonds_angstrom": {"O221–H262": 0.97}}]}}, {"charge": "0", "formation_energy_eV": {"HSE06": 2.28, "HISS": 2.38, "r²SCAN": 2.2}, "in_HSE06": {"net_spin_moment_mu_B": 1, "atoms": [{"atom": "H262", "bonds_angstrom": {"O149": 0.961}, "iao_charge": 0.41}, {"atom": "Si185", "bonds_angstrom": {"O209": 1.623, "O194": 1.625, "O224": 1.654}, "bond_angles_degrees": [103.4, 110.0, 110.4], "iao_charge": 1.39, "iao_charge_in_the_clean_stack": 1.84}, {"atom": "O149", "bonds_angstrom": {"H262": 0.961, "Si182": 1.607}, "bond_angles_degrees": [125.8], "iao_charge": -0.85, "iao_charge_in_the_clean_stack": -0.92}], "new_bonds_angstrom": {"O149–H262": 0.96}, "broken_bonds_angstrom": {"O149–Si185": 3.62}, "largest_move_of_a_host_atom_angstrom": {"within 5 Å": 1.29, "beyond": 0.23}, "hirshfeld_spins": {"Si185": 0.68}, "hyperfine_couplings_MHz": [{"atom": "Si185", "isotope": "Si-29", "isotropic": -1238.8, "principal_values": [-1360.2, -1178.3, -1177.9]}, {"atom": "O194", "isotope": "O-17", "isotropic": -96.9, "principal_values": [-111.5, -90.1, -89.0]}, {"atom": "O209", "isotope": "O-17", "isotropic": -79.4, "principal_values": [-96.9, -71.2, -70.3]}, {"atom": "O224", "isotope": "O-17", "isotropic": -50.3, "principal_values": [-78.6, -36.8, -35.7]}], "localised_orbitals": [{"eV": 2.21, "spin": "up", "filling": 1.0, "share_on_the_near_atoms": 0.91, "largest_shares": {"Si185": 0.62, "O224": 0.1}}, {"eV": 5.67, "spin": "down", "filling": 0.0, "share_on_the_near_atoms": 0.84, "largest_shares": {"Si185": 0.58}}], "included_correction_for_periodic_images_eV": 0.0, "near_atoms_angstrom": {"H262": [0.0, 0.0, 0.0], "O149": [-0.6, -0.75, 0.02], "O224": [1.66, 1.08, -0.11], "Si182": [-1.35, -1.39, -1.25], "O226": [-1.19, 1.98, -1.23], "Si185": [2.05, 1.01, -1.72], "O209": [1.92, -0.57, -2.08], "O210": [-0.39, -1.75, -2.48], "O211": [-2.46, -0.46, -1.93], "O217": [-2.55, 1.66, 1.05], "Si156": [2.31, 2.04, 1.0], "O194": [0.98, 1.88, -2.59], "O146": [1.37, 2.14, 2.31], "Si155": [-2.56, 2.31, -0.43], "O148": [-2.03, -2.73, -0.68], "Si162": [1.07, -1.51, -3.07], "Si181": [-0.56, 2.38, -2.66]}}, "change of HSE06's formation energy in a cell of twice the area, eV": -0.04, "higher_forms_without_the_electronic_search": {"r²SCAN": [{"eV_higher": 0.07, "net_spin_moment_mu_B": 1}]}}, {"charge": "−1", "formation_energy_eV": {"HSE06": 6.02, "HISS": 6.87, "r²SCAN": 5.13}, "in_HSE06": {"net_spin_moment_mu_B": 0, "atoms": [{"atom": "H262", "bonds_angstrom": {"Si184": 1.491}, "iao_charge": -0.23}], "new_bonds_angstrom": {"Si184–H262": 1.49}, "largest_move_of_a_host_atom_angstrom": {"within 5 Å": 0.84, "beyond": 0.23}, "localised_orbitals": [{"eV": 1.9, "spin": "both", "filling": 1.0, "share_on_the_near_atoms": 0.97, "largest_shares": {"H262": 0.4, "O140": 0.24, "O221": 0.22}}], "included_correction_for_periodic_images_eV": 0.14, "near_atoms_angstrom": {"O149": [-0.21, -0.38, -0.55], "Si185": [1.07, 0.37, -1.22], "O224": [1.99, 0.95, -0.06], "Si182": [-1.27, -1.39, -1.27], "H262": [-1.75, -1.09, 1.73], "O226": [-1.41, 2.07, -1.2], "O194": [0.73, 1.54, -2.31], "O209": [1.83, -0.78, -2.07], "O211": [-2.48, -0.53, -1.85], "O148": [-1.83, -2.59, -0.37], "O217": [-2.53, 1.63, 1.18], "O210": [-0.5, -1.97, -2.58], "Si156": [2.46, 2.04, 1.0], "O146": [1.44, 2.17, 2.26], "Si181": [-0.68, 2.29, -2.6], "Si155": [-2.72, 2.27, -0.29], "Si162": [1.0, -1.69, -3.11], "Si184": [-2.59, -1.65, 2.83]}}, "change of HSE06's formation energy in a cell of twice the area, eV": 0.04, "higher_forms_without_the_electronic_search": {"r²SCAN": [{"eV_higher": 0.14, "net_spin_moment_mu_B": 0, "new_bonds_angstrom": {"Si152–H262": 1.49}}, {"eV_higher": 0.33, "net_spin_moment_mu_B": 0, "new_bonds_angstrom": {"Si167–H262": 1.51}}, {"eV_higher": 0.37, "net_spin_moment_mu_B": 0, "new_bonds_angstrom": {"Si182–H262": 1.51}}, {"eV_higher": 0.75, "net_spin_moment_mu_B": 0, "new_bonds_angstrom": {"Si185–H262": 1.51}}, {"eV_higher": 1.23, "net_spin_moment_mu_B": 0, "new_bonds_angstrom": {"O149–H262": 0.98}, "broken_bonds_angstrom": {"O149–Si185": 3.77}}]}}], "agreement_of_the_functionals": {"formation_energies_of_one_sign": "3 of 3"}, "run_times": ["r²SCAN relaxation in our DFT code, 26 runs (261 to 262 atoms): 95 to 2,556 s each on 16 vCPUs (AMD EPYC, AMD EPYC 9755, Intel Xeon).", "search of the defect's forms with the learned potential PET-MAD, 2 runs (262 atoms): 254 to 338 s each on 16 vCPUs (Intel Xeon).", "r²SCAN single point with a search for lower states in our DFT code (261 atoms): 261 s on 16 vCPUs (AMD EPYC).", "r²SCAN rough single points on the proposed forms in our DFT code, 8 runs (262 atoms): 114 to 948 s each on 16 vCPUs (AMD EPYC, Intel Xeon).", "relaxations with a learned potential, and not DFT, 6 runs (262 atoms): 8 to 27 s each on one shared H100.", "r²SCAN single point with a search for lower states in our DFT code, 3 runs (262 atoms): 213 to 335 s each on 32 vCPUs (AMD EPYC).", "HSE06 relaxation in our DFT code, 6 runs (261 to 262 atoms): 433 to 1,468 s each on 32 vCPUs (AMD EPYC, AMD EPYC 9755).", "HSE06 single point with a search for lower states in our DFT code (261 atoms): 63 s on one H200.", "HSE06 single point with a search for lower states in our DFT code, 6 runs (262 atoms): 1,209 to 8,788 s each on 32 vCPUs (AMD EPYC, AMD EPYC 9755, Intel Xeon).", "HISS single point with a search for lower states in our DFT code, 3 runs (262 atoms): 1,111 to 2,989 s each on 32 vCPUs (AMD EPYC, Intel Xeon).", "HISS single point with a search for lower states in our DFT code (261 atoms): 75 s on one H200.", "TASK single point with a search for lower states in our DFT code, 3 runs (262 atoms): 209 to 417 s each on 32 vCPUs (AMD EPYC, Intel Xeon).", "TASK single point with a search for lower states in our DFT code (261 atoms): 414 s on 16 vCPUs (AMD EPYC).", "HSE06 relaxation in our DFT code (522 atoms): 42 s on one H200.", "HSE06 relaxation in our DFT code, 3 runs (523 atoms): 69 to 186 s each on one H100."]}